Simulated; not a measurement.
{"formula": "Na2LiCrH6", "space_group": "Fm-3m", "property": "refractive index and optical absorption", "method": {"name": "r²SCAN by independent particles, moved to HSE06's gap, without excitons, local fields, phonons or spin–orbit coupling", "program": "dft", "known_error": "We have no test on magnets, and in our tests on 54 other crystals with direct gaps over 1.2 eV, it missed the refractive index measured below the gap by 3% on average."}, "notes": ["In a magnet one shift for all transitions is crude, and those within an ion's own shell, which colour many such crystals, are missing. Its magnetic order, with its orbitals, has less symmetry than the given structure, and so adds to any difference between polarisations. Domains, or warmth, would average that part out.", "HSE06 can open a false gap in a magnetic chalcogenide, pnictide or intermetallic compound of V, Cr, Fe, Co or Ni that is really a metal, or make a real gap far too wide: in one of our tests three times the measured one.", "The onsets share the error of HSE06's gap. In our tests on 44 magnetic insulators of 3d metals, HSE06 missed the measured gap, mostly an edge of absorption, by 0.7 eV on average, and was usually too wide.", "The remaining notes are on the crystal's structure and ground state.", "r²SCAN can choose the wrong magnetic order, or give one to a crystal that really has none."], "caution": "Some of these results are doubtful; see the notes after them.", "values": {"refractive_index_at_long_wavelengths": 1.8, "electronic_permittivity": 3.22, "refractive_index_at_589_nm": 1.84, "abbe_number": 27, "onset_of_direct_absorption_at_1_per_μm_eV": 5.24, "onset_above_band_gap_eV": 0.36, "onset_of_direct_absorption_at_10_per_μm_eV": 5.77, "direct_absorption_at_589_nm_per_μm": 0, "efficiency_of_an_ideal_solar_cell_0.5_μm_thick_by_direct_absorption_percent": 0.0}, "structure": {"cell": {"a": 7.31}, "sites": [["Na", "8c", 0.25, 0.25, 0.25], ["Li", "4a", 0, 0, 0], ["Cr", "4b", 0.5, 0.5, 0.5], ["H", "24e", 0.265, 0, 0]], "relaxed_in": "r²SCAN", "starting_structure": "a calculated one from the Alexandria database"}, "ground_state": {"method": "r²SCAN", "program": "dft", "energy_above_hull_meV_per_atom": 0, "magnetic_order": "antiferromagnetic"}, "notes_on_the_results": {"notes": ["Every transition is moved up by 1.61 eV, which makes the least direct gap 5.08 eV, as in HSE06. The band gap in HSE06 is 4.88 eV, and without phonons nothing is absorbed between the two.", "The transition across r²SCAN's least direct gap is forbidden or nearly so: its Kane energy 2|p|²/m is under 0.01 eV. The first transition at that point whose mean Kane energy is 1 eV or more lies 1.66 eV higher.", "The polarisations' onsets lie close together: their spread, from where one reaches 1 per μm to where all do, is 0.06 eV.", "Up to 12 eV, the mean ε₂, smoothed by 0.1 eV, has peaks of 4.7 at 6.0 eV, 5.8 at 6.8 eV, 6.0 at 7.3 eV and 3.9 at 10.8 eV.", "The order of its spins splits polarisations that the given structure makes alike, so the spread of the onsets is unsure, and the birefringence may owe something to that order.", "The remaining notes are on the crystal's structure and ground state.", "Without a U, the gap in r²SCAN of a compound with moments on an open d shell can be several times too narrow."]}, "run_times": {"this_property": ["HSE06 single point with band energies (40 atoms, 16 k-points, bands at 2 k-points, spin-polarised): 32 s on 16 vCPUs (AMD EPYC).", "r²SCAN single point with independent-particle optics (40 atoms, 128 k-points, 198 bands, k·p interpolation between the k-points, spin-polarised): 55 s on 16 vCPUs (AMD EPYC).", "r²SCAN single point with independent-particle optics (40 atoms, 128 k-points, 1 k-point for the optics, 76 empty bands, spin-polarised): 14 s on 16 vCPUs (AMD EPYC).", "Together these used 27 vCPU-minutes."]}}